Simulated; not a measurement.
{"material": "Zn(0001) on Ti-ended Ti₅Si₃(10−11) (Mn₅Si₃ structure)", "family": "metal films on ceramics with which they would react", "design": {"metal": "Zn(0001)", "substrate": "Ti5Si3(10-11):Ti"}, "interface": "Zn(0001) on Ti-ended Ti₅Si₃(10−11) (Mn₅Si₃ structure)", "metal_structure": "hcp", "model": "A clean film on a clean face, at 0 K. It is strained to a common cell with at least six of its atoms to a layer, and never to a smaller one or a multiple of that, even where the two lattices match, so it usually meets the face at many different sites. The work of adhesion is the work to part them, or twice the metal's surface energy if that is less. The contact angle follows from it by the Young–Dupré equation.", "method": "r²SCAN+rVV10 with PAW at 450 eV, in the DFT code. The learned potential PET-MAD searched for the face's reconstruction and the film's placing, and DFT relaxed the lowest that it found, with the ceramic's lower half held and the film's outer layers rigid. There is no dipole correction. Each material's crystal and surface energy, and an insulator's band edges, were calculated once beforehand, and aren't among this design's timed runs.", "check_against_measurements": {"summary": "This method failed its check. On 45 pairs that would react, changes in the work of adhesion were 1.3 J/m² from those of liquid drops, mostly read at second hand, where 0.45 was allowed and predicting none gives 0.94. Under half of the large changes had the right sign. The drops' works were divided by 0.78, for temperature. A real drop lies on the products of its reaction, while this film lies on the unreacted crystal. The angle was not scored, and the height and any barrier are unchecked.", "properties": {}}, "warnings": ["This face's ending names its highest atoms, or an ionic crystal's highest cation, which needn't make up its whole outer plane."], "caution": "Some of these results are doubtful; see the notes after them.", "work_of_adhesion_J_per_m2": 1.15, "work_to_part_J_per_m2": 2.61, "work_to_part_before_sides_relax_J_per_m2": 3.7, "work_to_part_by_PET_MAD_J_per_m2": 2.49, "given_back_as_sides_relax_J_per_m2": {"film": 0.97, "ceramic": 0.11}, "contact_angle_degrees": 0, "metal_surface_energy_J_per_m2": 0.58, "ceramic_surface_energy_mean_of_both_faces_J_per_m2": 2.6, "first_layer_above_highest_ceramic_atom_angstrom": 1.62, "first_layer_to_nearest_ceramic_atom": {"Zn–Ti": {"least_angstrom": 2.62, "mean_angstrom": 2.74, "film_atoms": 21, "film_atoms_near_the_least": 20, "near_means_within_angstrom": 0.35}, "Zn–Si": {"least_angstrom": 2.43, "mean_angstrom": 3.24, "film_atoms": 21, "film_atoms_near_the_least": 9, "near_means_within_angstrom": 0.35}}, "in_the_top_angstrom_of_a_cell_of_the_bare_face": "5 Ti and 2 Si", "area_angstrom2": 122.1, "film_principal_strains": [0.0268, -0.046], "angle_as_laid_between_film_shortest_in_plane_bond_and_face_shortest_repeat_degrees": 8.4, "k_mesh": [3, 2, 1], "crystals": ["Ti₅Si₃ is indexed in P63/mcm, with a = 7.432 Å, c = 5.100 Å, as DFT relaxed it. It started from the Crystallography Open Database's entry 1541130, which PET-MAD relaxed first."], "structure_relaxed_by_PET_MAD": {"cell_angstrom": [[5.95, 6.771, 0.0], [-12.077, 6.771, 0.0], [0.0, 0.0, 31.534]], "elements": ["Ti", "Ti", "Ti", "Ti", "Si", "Si", "Ti", "Ti", "Ti", "Ti", "Si", "Si", "Ti", "Ti", "Si", "Si", "Ti", "Ti", "Ti", "Ti", "Si", "Si", "Ti", "Ti", "Ti", "Ti", "Si", "Si", "Ti", "Ti", "Si", "Si", "Ti", "Ti", "Ti", "Ti", "Si", "Si", "Ti", "Ti", "Ti", "Ti", "Si", "Si", "Ti", "Ti", "Si", "Si", "Ti", "Ti", "Ti", "Ti", "Si", "Si", "Ti", "Ti", "Ti", "Ti", "Si", "Si", "Ti", "Ti", "Si", "Si", "Ti", "Ti", "Ti", "Ti", "Si", "Si", "Ti", "Ti", "Ti", "Ti", "Si", "Si", "Ti", "Ti", "Si", "Si", "Ti", "Ti", "Ti", "Ti", "Si", "Si", "Ti", "Ti", "Ti", "Ti", "Si", "Si", "Ti", "Ti", "Si", "Si", "Zn", "Zn", "Zn", "Zn", "Zn", "Zn", "Zn", "Zn", "Zn", "Zn", "Zn", "Zn", "Zn", "Zn", "Zn", "Zn", "Zn", "Zn", "Zn", "Zn", "Zn", "Zn", "Zn", "Zn", "Zn", "Zn", "Zn", "Zn", "Zn", "Zn", "Zn", "Zn", "Zn", "Zn", "Zn", "Zn", "Zn", "Zn", "Zn", "Zn", "Zn", "Zn", "Zn", "Zn", "Zn", "Zn", "Zn", "Zn", "Zn", "Zn", "Zn", "Zn", "Zn", "Zn", "Zn", "Zn", "Zn", "Zn", "Zn", "Zn", "Zn", "Zn", "Zn", "Zn", "Zn", "Zn", "Zn", "Zn", "Zn", "Zn", "Zn", "Zn", "Zn", "Zn", "Zn", "Zn", "Zn", "Zn", "Zn", "Zn", "Zn", "Zn", "Zn", "Zn"], "positions_angstrom": [[-6.604, 4.174, 16.774], [2.275, 4.113, 16.744], [-1.982, 4.079, 16.654], [-4.965, 10.949, 16.57], [-6.899, 6.659, 16.104], [2.16, 6.632, 16.3], [-4.313, 6.314, 16.369], [4.783, 6.151, 16.33], [-2.894, 8.901, 15.819], [0.162, 2.223, 15.72], [-10.799, 6.585, 15.764], [-1.809, 6.512, 15.772], [0.194, 8.273, 15.634], [-8.814, 8.337, 15.724], [-4.361, 3.748, 15.476], [-7.426, 10.5, 15.434], [-8.793, 5.227, 14.82], [0.231, 5.216, 14.798], [-2.728, 1.804, 14.934], [-5.784, 8.632, 14.66], [-1.202, 10.083, 14.296], [1.886, 3.328, 14.251], [-5.718, 5.536, 14.168], [3.263, 5.566, 14.2], [-2.732, 4.835, 13.846], [-5.813, 11.659, 13.839], [-0.762, 0.526, 13.895], [-3.798, 7.266, 13.893], [-1.226, 7.604, 13.512], [-10.238, 7.624, 13.502], [1.348, 7.19, 13.467], [-7.676, 7.178, 13.464], [-3.516, 9.621, 12.866], [-0.463, 2.854, 12.846], [-4.933, 2.873, 12.886], [-8.002, 9.64, 12.85], [-3.852, 12.106, 12.269], [-0.788, 5.329, 12.265], [-7.215, 4.907, 12.178], [1.804, 4.927, 12.17], [3.28, 7.623, 11.852], [-5.736, 7.597, 11.833], [-4.627, 5.181, 11.831], [4.381, 5.197, 11.842], [-2.708, 6.938, 11.511], [-11.728, 6.946, 11.514], [-1.317, 9.167, 11.424], [1.746, 2.404, 11.42], [-2.664, 3.892, 10.842], [-5.728, 10.663, 10.842], [0.312, 7.279, 10.842], [-8.702, 7.279, 10.842], [-1.046, 1.991, 10.234], [-4.109, 8.762, 10.234], [-2.729, 11.002, 10.189], [0.335, 4.232, 10.189], [-5.611, 3.558, 9.853], [-8.675, 10.329, 9.853], [-6.757, 5.976, 9.799], [2.257, 5.976, 9.799], [-4.151, 6.239, 9.484], [4.862, 6.239, 9.484], [-4.619, 12.629, 9.426], [-1.555, 5.858, 9.426], [2.596, 8.317, 8.8], [-6.418, 8.317, 8.8], [-1.872, 8.34, 8.846], [1.192, 1.57, 8.846], [-3.726, 3.977, 8.15], [-6.789, 10.748, 8.15], [-4.187, 10.36, 8.166], [-1.124, 3.589, 8.166], [-8.678, 6.296, 7.784], [0.336, 6.296, 7.784], [-1.553, 10.703, 7.892], [1.511, 3.932, 7.892], [-5.612, 5.69, 7.456], [3.402, 5.69, 7.456], [-1.098, 1.095, 7.441], [-4.162, 7.866, 7.441], [0.352, 9.311, 6.953], [-8.661, 9.311, 6.953], [-5.584, 12.683, 6.923], [-2.52, 5.912, 6.923], [1.961, 7.46, 6.247], [-7.053, 7.46, 6.247], [-2.552, 2.793, 6.05], [-5.615, 9.564, 6.05], [-2.42, 9.091, 6.084], [0.644, 2.32, 6.084], [-3.617, 11.328, 5.814], [-0.553, 4.557, 5.814], [-7.057, 4.899, 5.5], [1.957, 4.899, 5.5], [-4.392, 4.437, 5.65], [-7.456, 11.208, 5.65], [-3.655, 17.215, 19.358], [-4.601, 15.001, 17.934], [-5.884, 12.85, 18.732], [-1.423, 17.412, 17.988], [-6.023, 17.13, 18.358], [-7.672, 15.088, 17.776], [-8.737, 12.809, 18.658], [-8.379, 19.657, 18.411], [-8.432, 17.008, 19.279], [-10.261, 15.734, 17.618], [-6.026, 19.561, 17.482], [-10.476, 18.135, 18.429], [-12.826, 17.545, 19.412], [-13.092, 15.241, 18.061], [-12.047, 22.136, 17.32], [-12.213, 19.97, 18.656], [-14.931, 17.201, 18.183], [-9.897, 21.62, 18.561], [-14.219, 21.813, 18.734], [-15.079, 19.611, 17.516], [-17.221, 17.145, 19.211], [-4.222, 18.759, 21.336], [-5.256, 16.343, 21.202], [-6.436, 14.086, 21.155], [-7.6, 11.781, 20.989], [-6.711, 18.627, 20.574], [-7.8, 16.318, 21.537], [-9.033, 14.279, 20.703], [-8.113, 20.898, 20.609], [-9.245, 18.616, 21.309], [-10.59, 16.366, 20.519], [-11.577, 14.103, 21.268], [-10.708, 20.821, 21.009], [-11.837, 18.618, 21.433], [-13.018, 16.242, 21.513], [-12.206, 23.051, 21.446], [-13.314, 20.77, 20.949], [-14.514, 18.608, 21.333], [-15.523, 16.318, 20.916], [-2.678, 16.155, 21.412], [-3.894, 13.967, 20.315], [-17.072, 18.648, 21.342], [-3.99, 17.1, 23.664], [-5.115, 14.843, 23.664], [-6.24, 12.586, 23.664], [-1.415, 17.1, 23.664], [-6.565, 17.1, 23.664], [-7.69, 14.843, 23.664], [-8.815, 12.586, 23.664], [-8.016, 19.357, 23.664], [-9.141, 17.1, 23.664], [-10.266, 14.843, 23.664], [-5.441, 19.357, 23.664], [-10.591, 19.357, 23.664], [-11.716, 17.1, 23.664], [-12.841, 14.843, 23.664], [-12.042, 21.614, 23.664], [-13.166, 19.357, 23.664], [-14.291, 17.1, 23.664], [-9.466, 21.614, 23.664], [-14.617, 21.614, 23.664], [-15.742, 19.357, 23.664], [-16.867, 17.1, 23.664], [-4.099, 18.605, 26.034], [-5.223, 16.348, 26.034], [-6.348, 14.091, 26.034], [-7.473, 11.834, 26.034], [-6.674, 18.605, 26.034], [-7.799, 16.348, 26.034], [-8.924, 14.091, 26.034], [-8.124, 20.862, 26.034], [-9.249, 18.605, 26.034], [-10.374, 16.348, 26.034], [-11.499, 14.091, 26.034], [-10.7, 20.862, 26.034], [-11.824, 18.605, 26.034], [-12.949, 16.348, 26.034], [-12.15, 23.119, 26.034], [-13.275, 20.862, 26.034], [-14.4, 18.605, 26.034], [-15.525, 16.348, 26.034], [-2.648, 16.348, 26.034], [-3.773, 14.091, 26.034], [-16.975, 18.605, 26.034]]}, "structure_relaxed_by_DFT": {"cell_angstrom": [[5.95, 6.771, 0.0], [-12.077, 6.771, 0.0], [0.0, 0.0, 31.534]], "elements": ["Ti", "Ti", "Ti", "Ti", "Si", "Si", "Ti", "Ti", "Ti", "Ti", "Si", "Si", "Ti", "Ti", "Si", "Si", "Ti", "Ti", "Ti", "Ti", "Si", "Si", "Ti", "Ti", "Ti", "Ti", "Si", "Si", "Ti", "Ti", "Si", "Si", "Ti", "Ti", "Ti", "Ti", "Si", "Si", "Ti", "Ti", "Ti", "Ti", "Si", "Si", "Ti", "Ti", "Si", "Si", "Ti", "Ti", "Ti", "Ti", "Si", "Si", "Ti", "Ti", "Ti", "Ti", "Si", "Si", "Ti", "Ti", "Si", "Si", "Ti", "Ti", "Ti", "Ti", "Si", "Si", "Ti", "Ti", "Ti", "Ti", "Si", "Si", "Ti", "Ti", "Si", "Si", "Ti", "Ti", "Ti", "Ti", "Si", "Si", "Ti", "Ti", "Ti", "Ti", "Si", "Si", "Ti", "Ti", "Si", "Si", "Zn", "Zn", "Zn", "Zn", "Zn", "Zn", "Zn", "Zn", "Zn", "Zn", "Zn", "Zn", "Zn", "Zn", "Zn", "Zn", "Zn", "Zn", "Zn", "Zn", "Zn", "Zn", "Zn", "Zn", "Zn", "Zn", "Zn", "Zn", "Zn", "Zn", "Zn", "Zn", "Zn", "Zn", "Zn", "Zn", "Zn", "Zn", "Zn", "Zn", "Zn", "Zn", "Zn", "Zn", "Zn", "Zn", "Zn", "Zn", "Zn", "Zn", "Zn", "Zn", "Zn", "Zn", "Zn", "Zn", "Zn", "Zn", "Zn", "Zn", "Zn", "Zn", "Zn", "Zn", "Zn", "Zn", "Zn", "Zn", "Zn", "Zn", "Zn", "Zn", "Zn", "Zn", "Zn", "Zn", "Zn", "Zn", "Zn", "Zn", "Zn", "Zn", "Zn", "Zn"], "positions_angstrom": [[-6.591, 4.173, 16.709], [2.299, 4.114, 16.687], [-2.004, 4.068, 16.608], [-5.009, 10.945, 16.522], [-6.918, 6.679, 16.112], [2.151, 6.645, 16.283], [-4.324, 6.286, 16.372], [4.756, 6.107, 16.329], [-2.925, 8.883, 15.78], [0.14, 2.21, 15.693], [-10.833, 6.596, 15.779], [-1.818, 6.522, 15.785], [0.186, 8.257, 15.598], [-8.835, 8.325, 15.685], [-4.362, 3.73, 15.456], [-7.444, 10.474, 15.413], [-8.811, 5.216, 14.824], [0.206, 5.221, 14.773], [-2.738, 1.796, 14.899], [-5.804, 8.625, 14.651], [-1.231, 10.071, 14.268], [1.852, 3.32, 14.222], [-5.743, 5.524, 14.176], [3.243, 5.55, 14.189], [-2.74, 4.851, 13.827], [-5.832, 11.634, 13.814], [-0.761, 0.505, 13.893], [-3.813, 7.261, 13.889], [-1.241, 7.586, 13.496], [-10.244, 7.607, 13.494], [1.336, 7.183, 13.45], [-7.686, 7.165, 13.463], [-3.536, 9.612, 12.84], [-0.48, 2.842, 12.838], [-4.945, 2.87, 12.878], [-8.021, 9.632, 12.848], [-3.853, 12.098, 12.272], [-0.797, 5.322, 12.254], [-7.216, 4.9, 12.172], [1.799, 4.922, 12.16], [3.29, 7.614, 11.858], [-5.723, 7.595, 11.855], [-4.628, 5.176, 11.836], [4.379, 5.183, 11.837], [-2.718, 6.936, 11.502], [-11.736, 6.939, 11.508], [-1.314, 9.162, 11.424], [1.745, 2.397, 11.422], [-2.664, 3.892, 10.842], [-5.728, 10.663, 10.842], [0.312, 7.279, 10.842], [-8.702, 7.279, 10.842], [-1.046, 1.991, 10.234], [-4.109, 8.762, 10.234], [-2.729, 11.002, 10.189], [0.335, 4.232, 10.189], [-5.611, 3.558, 9.853], [-8.675, 10.329, 9.853], [-6.757, 5.976, 9.799], [2.257, 5.976, 9.799], [-4.151, 6.239, 9.484], [4.862, 6.239, 9.484], [-4.619, 12.629, 9.426], [-1.555, 5.858, 9.426], [2.596, 8.317, 8.8], [-6.418, 8.317, 8.8], [-1.872, 8.34, 8.846], [1.192, 1.57, 8.846], [-3.726, 3.977, 8.15], [-6.789, 10.748, 8.15], [-4.187, 10.36, 8.166], [-1.124, 3.589, 8.166], [-8.678, 6.296, 7.784], [0.336, 6.296, 7.784], [-1.553, 10.703, 7.892], [1.511, 3.932, 7.892], [-5.612, 5.69, 7.456], [3.402, 5.69, 7.456], [-1.098, 1.095, 7.441], [-4.162, 7.866, 7.441], [0.352, 9.311, 6.953], [-8.661, 9.311, 6.953], [-5.584, 12.683, 6.923], [-2.52, 5.912, 6.923], [1.961, 7.46, 6.247], [-7.053, 7.46, 6.247], [-2.552, 2.793, 6.05], [-5.615, 9.564, 6.05], [-2.42, 9.091, 6.084], [0.644, 2.32, 6.084], [-3.617, 11.328, 5.814], [-0.553, 4.557, 5.814], [-7.057, 4.899, 5.5], [1.957, 4.899, 5.5], [-4.392, 4.437, 5.65], [-7.456, 11.208, 5.65], [-3.681, 17.187, 19.274], [-4.614, 15.011, 17.886], [-5.903, 12.84, 18.68], [-1.415, 17.369, 17.958], [-6.043, 17.141, 18.268], [-7.705, 15.079, 17.707], [-8.794, 12.774, 18.614], [-8.336, 19.582, 18.433], [-8.446, 16.983, 19.199], [-10.326, 15.754, 17.567], [-6.009, 19.558, 17.46], [-10.498, 18.141, 18.45], [-12.862, 17.537, 19.318], [-13.17, 15.198, 17.988], [-11.961, 22.114, 17.315], [-12.202, 19.994, 18.682], [-14.953, 17.189, 18.071], [-9.857, 21.572, 18.584], [-14.203, 21.814, 18.731], [-15.085, 19.618, 17.542], [-17.212, 17.129, 19.144], [-4.198, 18.792, 21.199], [-5.246, 16.363, 21.187], [-6.417, 14.092, 21.105], [-7.588, 11.783, 21.089], [-6.712, 18.58, 20.675], [-7.784, 16.3, 21.436], [-9.004, 14.27, 20.659], [-8.116, 20.863, 20.607], [-9.264, 18.604, 21.2], [-10.572, 16.377, 20.506], [-11.564, 14.116, 21.178], [-10.745, 20.854, 21.019], [-11.838, 18.62, 21.313], [-13.016, 16.237, 21.405], [-12.236, 23.08, 21.353], [-13.35, 20.781, 21.019], [-14.508, 18.591, 21.212], [-15.551, 16.315, 20.93], [-2.698, 16.157, 21.308], [-3.929, 13.992, 20.234], [-17.06, 18.662, 21.239], [-3.99, 17.109, 23.548], [-5.115, 14.852, 23.548], [-6.24, 12.596, 23.548], [-1.415, 17.109, 23.548], [-6.566, 17.109, 23.548], [-7.69, 14.852, 23.548], [-8.815, 12.596, 23.548], [-8.016, 19.366, 23.548], [-9.141, 17.109, 23.548], [-10.266, 14.852, 23.548], [-5.441, 19.366, 23.548], [-10.591, 19.366, 23.548], [-11.716, 17.109, 23.548], [-12.841, 14.852, 23.548], [-12.042, 21.623, 23.548], [-13.167, 19.366, 23.548], [-14.291, 17.109, 23.548], [-9.466, 21.623, 23.548], [-14.617, 21.623, 23.548], [-15.742, 19.366, 23.548], [-16.867, 17.109, 23.548], [-4.099, 18.614, 25.918], [-5.224, 16.357, 25.918], [-6.348, 14.1, 25.918], [-7.473, 11.843, 25.918], [-6.674, 18.614, 25.918], [-7.799, 16.357, 25.918], [-8.924, 14.1, 25.918], [-8.124, 20.871, 25.918], [-9.249, 18.614, 25.918], [-10.374, 16.357, 25.918], [-11.499, 14.1, 25.918], [-10.7, 20.871, 25.918], [-11.825, 18.614, 25.918], [-12.95, 16.357, 25.918], [-12.15, 23.128, 25.918], [-13.275, 20.871, 25.918], [-14.4, 18.614, 25.918], [-15.525, 16.357, 25.918], [-2.648, 16.357, 25.918], [-3.773, 14.1, 25.918], [-16.975, 18.614, 25.918]]}, "work_of_adhesion_is_capped": "The calculated work to part is larger than the metal's own work of cohesion, so the work of adhesion is the latter. The work to part is the interface's, and a margin of under about 0.1 J/m² doesn't settle which would break first.", "notes_on_the_results": {"warnings": ["The first layer's atoms have moved sideways against one another by 0.6 Å in rms, so that layer has turned or rearranged under the rest of the film, and the results are for that structure. In PET-MAD this placing takes 2.49 J/m² to part, against a median of 2.43 for all 16.", "The first layer has been pulled out of shape. For 1 of its 21 Zn, the nearest atom of the film's other layers is 4.10 Å away, against 2.78 Å as it was laid. Parting the film just behind that layer wasn't calculated.", "In every placing that PET-MAD tried, some atom left its layer, so this interface is not abrupt.", "By PET-MAD's energies of known phases, these two would react, by 0.04 eV an atom. This is their contact before any new phase has grown."]}, "run_times": ["search of a film's placings with PET-MAD (180 atoms): 369 s on 16 vCPUs (AMD EPYC).", "r²SCAN+rVV10 relaxation of a slab, 6 runs (84 to 180 atoms): 60 to 1,192 s each on 16 vCPUs (AMD EPYC, Intel Xeon)."]}